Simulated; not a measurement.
{"formula": "ScTaC2", "space_group": "R-3m", "property": "band gap", "method": {"name": "HSE06, without phonons or spin–orbit coupling, but for the values that name the coupling", "program": "dft", "known_error": "In our tests HSE06 closed several narrow gaps, of up to 0.3 eV, and an optical one of 0.75 eV. A zero can also be false where the real crystal has a lower symmetry."}, "structure": {"cell": {"a": 3.194, "c": 15.89}, "sites": [["Sc", "3a", 0, 0, 0], ["Ta", "3b", 0, 0, 0.5], ["C", "6c", 0, 0, 0.2446]], "relaxed_in": "r²SCAN", "starting_structure": "a calculated one from the Open Quantum Materials Database"}, "values": {"band_gap_eV": 0.0, "band_gap_with_spin_orbit_eV": 0.0}, "ground_state": {"method": "r²SCAN", "program": "dft", "energy_above_hull_meV_per_atom": 0, "band_gap_eV": 0.0, "band_gap_with_spin_orbit_eV": 0.0, "magnetic_order": "none"}, "notes_on_the_results": {"notes": ["When HSE06 is made self-consistent with spin–orbit coupling, there is still no gap."]}, "run_times": {"this_property": ["HSE06 single point with band energies (4 atoms, 432 k-points, bands at 2 k-points): 25 s on 16 vCPUs (AMD EPYC).", "r²SCAN+SOC single point with band energies (4 atoms, 784 k-points, with a search for the band edges over many further k-points): 7 s on 16 vCPUs (AMD EPYC).", "HSE06+SOC single point with band energies (4 atoms, 432 k-points, bands at 3 k-points): 2.4 min on 16 vCPUs (AMD EPYC).", "Together these used 47 vCPU-minutes."]}}